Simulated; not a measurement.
{"formula": "CdSiP2", "space_group": "I-42d", "property": "an insulator's quasiparticle gap, as photoemission measures it", "method": {"name": "G₀W₀, starting from the crystal as relaxed in r²SCAN", "program": "dft", "settings": {"start": "PBE"}, "as_run": ["G₀W₀ from PBE, by the DFT code, on the structure that r²SCAN relaxed in the DFT code, with the screening's full dependence on frequency and without spin–orbit coupling or phonons."], "by_quantity": ["band gap, least direct gap: G₀W₀ from PBE"], "in_general": "One step of many-body perturbation theory corrects a starting functional's band edges for screened exchange and correlation. Excitons, phonons and spin–orbit coupling, which usually lower absorption edges, are left out. Started from r²SCAN it averaged 0.1 eV above 24 simple solids' measured gaps, and started from HSE06 0.3, scattering by 0.2. From r²SCAN, shallow filled d levels left gaps too narrow, by 1.4 eV in CuCl and 0.5 in ZnO, probably partly because our basis is incomplete. The DFT code calculates the quasiparticle levels. Our own scripts extrapolate them in plane waves and k-points, interpolate the corrections onto the crystal's denser bands, and for heavy atoms may estimate spin–orbit coupling from its effect in r²SCAN.", "caveats": ["One step of GW depends on its start. From PBE it usually leaves gaps too narrow, most with shallow filled d levels, or where it more than doubles PBE's gap."]}, "notes": ["G₀W₀ from PBE, by the DFT code, on the structure that r²SCAN relaxed in the DFT code, with the screening's full dependence on frequency and without spin–orbit coupling or phonons."], "values": {"band_gap_by_G₀W₀_from_PBE_in_eV": 1.99, "least_direct_gap_by_G₀W₀_from_PBE_in_eV": 1.99, "excess_of_the_least_direct_gap_over_the_band_gap_by_G₀W₀_from_PBE_in_eV": 0}, "structure": {"cell": {"a": 5.694, "c": 10.482}, "sites": [["Cd", "4a", 0, 0, 0], ["Si", "4b", 0, 0, 0.5], ["P", "8d", 0.2962, 0.25, 0.125]], "relaxed_in": "r²SCAN", "starting_structure": "a calculated one from the Open Quantum Materials Database"}, "notes_on_the_results": {"notes": ["Band gap by G₀W₀: 1.99 eV, direct, at Γ.", "In PBE, G₀W₀'s two edge states lie 1.37 eV apart. With bare exact exchange in place of PBE's exchange and correlation they would lie 6.7 eV apart, so screening takes back 4.7 eV. The quasiparticles' weights Z are 0.76 at the top and 0.79 at the bottom.", "Convergence: 64 k-points, with the screening and the empty bands cut off at 100 eV, give an unconverged 1.81 eV. Extrapolating the mesh, from 32 and 64 points, changes that by +0.02 eV. Extrapolating the basis, by runs with harder PAW files and cutoffs of up to 260 eV on a coarser mesh, and by a remainder that is fitted to higher cutoffs in small cells, changes it by +0.16 eV. The numerical error is about ±0.06 eV, mostly from the basis.", "Spin–orbit coupling changes r²SCAN's gap by under 0.02 eV."], "on_the_method": {"caveats": ["The numerical error is about ±0.06 eV, mostly from the basis."], "uncertainty_of_the_calculation": {"band gap": "0.06 eV"}}}, "run_times": {"this_calculation": ["G₀W₀@PBE quasiparticle energies with their ground state, 7 runs (8 atoms): from 13 s (4 k-points, 420 bands, 100 eV screening cutoff) to 11 min (4 k-points, 1,652 bands, 260 eV screening cutoff) on 4 vCPUs (Intel Xeon), summing to 22 min.", "r²SCAN single point with band energies, 2 runs (8 atoms, 75 k-points): 5 s (bands at 5 k-points) and 6 s (bands at 3 k-points) on 4 vCPUs (Intel Xeon).", "r²SCAN+SOC single point with band energies (8 atoms, 75 k-points, with a search for the band edges over many further k-points): 8 s on 16 vCPUs (AMD EPYC).", "Together these used 92 vCPU-minutes."]}}